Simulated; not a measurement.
{"material": "amorphous C₆₁Si₂₈H₆N₅ at 2.060 g/cm³", "nominal_atomic_percent": {"C": 61.0, "H": 6.0, "N": 5.0, "Si": 28.0}, "how_its_cells_were_made": "Learned potentials (NEPs) cooled 6 melts of about 104 atoms (starting temperature 3800 to 4000 K) at 8.5 to 35 K/ps, at the stated density. Of several coolings of each, the amorphous one of lowest energy was annealed by the learned potential PET-MAD. The amorphous ones were 4 from NEP89. VASP, in r²SCAN+rVV10 without spin, then relaxed each glass's atoms at 0 K. Springs hindered gas molecules from forming while it was hot. The density is an input. So fast a quench leaves far more dangling bonds than a real film has, and the composition may really crystallise or unmix.", "cells": 4, "density": {"method": "It's an input.", "g_per_cm3": 2.06}, "pressure": {"method": "The static pressure at that density, in r²SCAN+rVV10 by our DFT code.", "known_error": "It was within 1.5 GPa of VASP's in 19 films. It depends on the quench, and isn't a prediction of a deposited film's stress.", "gpa": -3.1}, "thermal_conductivity": {"method": "Calculated by the harmonic theory of Allen and Feldman, in r²SCAN+rVV10 without spin, by our plane-wave PAW DFT code. That relaxed each cell's atoms again at its volume, to 0.003 eV/Å, and found its force constants by perturbation theory, at 500 eV and the k-point (¼, ¼, ¼). They were interpolated to 4×4×4 wavevectors. The long-ranged forces of the Born charges are left out in every cell, where the filled and empty levels at that k-point, which may be a defect's, lie within 0.5 eV, and the levels there are smeared by 0.05 eV. A mode's diffusivity sums its couplings to the others by the heat flux, and we gave that sum's delta function a Gaussian's standard deviation of 1.8 to 2 meV, which is four spacings of the lower half of the modes. The modes have Bose–Einstein statistics, and the structure is frozen at every temperature. Anharmonicity, the long free paths of sound waves, any electrons' heat and a film's interfaces are left out.", "known_error": "It failed its check, and can read far too low. For 17 films of silicon nitride, silicon and carbon at room temperature, it gave a median 0.7 of the measured value, and 0.4 to 1.0 for eight in ten. It told them apart no better than one constant does. Hydrogenated silicon came out at a third of the measured value, and a bulk diamond-like carbon at under a tenth. Three carbon films read 0.8 to 1.5 at room temperature, and 0.4 to 0.9 at 100 K.", "numerical_tests": "In tests on ten networks' cells, more k-points moved the value at 300 K by 1% or less, and the Born charges' forces by up to 3%. Twice the atoms raised silicon's by 11%. VASP's force constants, with our own sum, agreed within about 1% in one cell.", "cautions": ["Some of these results are doubtful; see the notes after them."], "at_300_k_w_per_m_k": 0.871, "its_standard_error_over_the_cells": 0.01, "by_cell_at_300_k_w_per_m_k": {"1": 0.893, "2": 0.893, "3": 0.857, "4": 0.841}, "thermal_diffusivity_at_300_k_mm2_per_s": 0.527, "by_temperature_w_per_m_k": {"100 K": 0.372, "150 K": 0.568, "200 K": 0.707, "250 K": 0.803, "300 K": 0.871, "400 K": 0.955, "500 K": 1.0, "600 K": 1.03}, "notes_on_the_results": {"cautions": ["In every cell, halving or doubling the Gaussian changes the value at 100 K by 10 to 12%."]}}, "minimum_thermal_conductivity": {"method": "Cahill and Pohl's formula, for comparison, with the speeds of sound from Voigt's averages of VASP's r²SCAN+rVV10 elastic constants. For those a learned potential proposed how the ions follow a strain.", "known_error": "For 17 films, the value at 300 K was a median 0.75 of the measured one, and 0.55 to 1.5 for eight in ten. It told them apart no better than one constant does.", "longitudinal_and_transverse_speeds_km_per_s": [8.96, 5.3], "at_300_k_w_per_m_k": 1.4, "at_high_temperature_w_per_m_k": 2.0}, "thermodynamics": {"method": "Our harmonic sums over the same r²SCAN+rVV10 modes of our DFT code, at constant volume.", "known_error": "They weren't checked against measurements. They leave out anharmonicity, expansion, the glass transition and the configurational entropy.", "heat_capacity_j_per_g_k": {"100 K": 0.209, "150 K": 0.381, "200 K": 0.541, "250 K": 0.682, "300 K": 0.802, "400 K": 0.99, "500 K": 1.12, "600 K": 1.22}, "vibrational_entropy_at_300_k_j_per_k_and_mole_of_atoms": 9.97, "zero_point_energy_mev_per_atom": 131.0}, "vibrations": {"method": "Our sums over the same harmonic r²SCAN+rVV10 modes and Allen–Feldman diffusivities of our DFT code, with the cells pooled. A participation ratio is 1 where all atoms share a mode's energy equally.", "known_error": "They weren't checked against measurements. In four cells of various glasses, VASP's wavenumbers agreed within about 5 cm⁻¹ (root mean square). So small a cell describes the lowest band poorly, and overstates a localised mode's participation ratio.", "columns": ["per cent of the modes", "their mean diffusivity in mm²/s", "per cent of the conductivity at 300 K", "their mean participation ratio at Γ"], "by_wavenumber_per_cm": {"0 to 200": [9.2, 1.042, 34.1, 0.33], "200 to 400": [21.7, 0.648, 43.9, 0.39], "400 to 600": [19.6, 0.362, 17.1, 0.37], "600 to 800": [16.9, 0.14, 3.8, 0.23], "800 to 1000": [11.3, 0.064, 0.7, 0.11], "1000 to 1200": [6.5, 0.043, 0.2, 0.1], "1200 to 1400": [7.3, 0.039, 0.1, 0.1], "1400 to 1600": [4.8, 0.013, 0.0, 0.06], "1600 to 1800": [0.2, 0.006, 0.0, 0.04], "1800 to 2000": [0.2, 0.0, 0.0, 0.02], "2000 to 2200": [0.4, 0.0, 0.0, 0.02], "2200 to 2400": [0.2, 0.0, 0.0, 0.01], "2800 to 3000": [0.3, 0.0, 0.0, 0.01], "3000 to 3200": [1.4, 0.0, 0.0, 0.01], "3400 to 3600": [0.1, 0.0, 0.0, 0.01]}}, "notes_on_the_results": {"remarks": ["2 of the 6 melts ended with crystallites or stacked layers, and are left out.", "The cells that count have small voids, as 2% of their volume lies over 2.5 Å from any atom."]}, "run_times": ["r²SCAN+rVV10 relaxation, perturbation theory and Allen–Feldman sums in our DFT code, 4 runs (101 to 107 atoms): 449 to 568 s each on 16 vCPUs (AMD EPYC)."]}